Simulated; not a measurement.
{"formula": "CaCuZnGe2", "space_group": "I-4m2", "property": "relaxed structure and formation energy", "method": {"name": "r²SCAN", "program": "dft", "known_error": "On alloys and other crystals with few anions or none in our tests, it missed measured formation enthalpies by 0.05 eV per atom and volumes by 1.5% on average. Its competing phases and elements may have used one too. Put on one zero, their energies agreed within 0.13 meV per atom in nine of ten, but about one magnetic run in fifty ended in another state."}, "notes": ["A learned potential took the relaxation's first steps, and DFT finished it. No distortion of lower symmetry was looked for, except any that an order of spins or orbitals brings, so the crystal may be unstable against one.", "The hull is built from a list of measured and predicted phases of these elements, in the same method. Most of those were relaxed by a learned potential and then loosely by DFT, which in a few left the potential's cell as it was.", "In our tests the cohesive energies of 22 transition metals missed by 0.4 eV per atom on average, and a compound carries its elements' errors in proportion.", "The states at the Fermi level are averaged over about 0.1 eV.", "The formation energy is relative to fcc Ca, fcc Cu, hcp Zn and diamond Ge.", "Our list of phases has no other structure of this formula, so none was compared."], "structure": {"cell": {"a": 4.133, "c": 10.55}, "sites": [["Ca", "2a", 0, 0, 0], ["Cu", "2c", 0, 0.5, 0.25], ["Zn", "2d", 0, 0.5, 0.75], ["Ge", "4e", 0, 0, 0.3831]], "relaxed_in": "r²SCAN", "before_relaxation": {"source": "a calculated one from the Alexandria database", "space_group": "I-4m2", "cell": {"a": 4.183, "c": 10.627}, "sites": [["Ca", "2a", 0, 0, 0], ["Cu", "2c", 0, 0.5, 0.25], ["Zn", "2d", 0, 0.5, 0.75], ["Ge", "4e", 0, 0, 0.3824]]}}, "values": {"formation_energy_eV_per_atom": -0.419, "energy_above_hull_meV_per_atom": 0, "cohesive_energy_eV_per_atom": 3.46, "band_gap_eV": 0.0, "states_at_fermi_level_per_eV_per_atom": 0.19, "unenhanced_sommerfeld_coefficient_mJ_per_K2_per_mol_of_atoms": 0.45, "density_g_per_cm3": 5.79, "volume_Å3_per_atom": 18.02, "magnetic_order": "none", "dimensions_of_bonding": 3, "is_polar": false, "nearest_neighbours_Å": {"Ge–Ge": 2.47, "Cu–Ge": 2.5, "Zn–Ge": 2.5, "Ca–Ge": 3.17}, "neighbours": {"Ca": "8 Ge at 3.17 Å, 4 Cu at 3.35 Å and 4 Zn at 3.35 Å", "Cu": "4 Ge at 2.50 Å, 4 Zn at 2.92 Å and 4 Ca at 3.35 Å", "Zn": "4 Ge at 2.50 Å, 4 Cu at 2.92 Å and 4 Ca at 3.35 Å", "Ge": "1 Ge at 2.47 Å, 2 Cu at 2.50 Å, 2 Zn at 2.50 Å and 4 Ca at 3.17 Å"}, "lowest_mixture_of_other_formulas": [{"formula": "CaCu2Ge2", "space_group": "I4/mmm", "share_of_atoms": 0.381, "formation_energy_eV_per_atom": -0.414, "structure_is_from": "the Materials Project"}, {"formula": "CaZnGe", "space_group": "P6_3/mmc", "share_of_atoms": 0.371, "formation_energy_eV_per_atom": -0.624, "structure_is_from": "the Materials Project"}, {"formula": "Cu5Zn8", "space_group": "I-43m", "share_of_atoms": 0.124, "formation_energy_eV_per_atom": -0.126, "structure_is_from": "the Materials Project"}, {"formula": "Ge", "share_of_atoms": 0.124}], "energy_above_that_mixture_meV_per_atom": -14}, "notes_on_the_results": {"notes": ["The relaxed crystal is itself among the listed phases, one from Alexandria.", "No lower state came from starting with parallel spins."]}, "run_times": {"relaxation_and_ground_state": ["The learned potential PET-MAD, first guess at the structure, which DFT may not use (5 atoms): 18 s on 4 vCPUs (AMD EPYC).", "r²SCAN single point, 5 runs (5 atoms): from 6 s (400 k-points, light settings) to 16 s (400 k-points, spin-polarised, light settings) on 4 vCPUs (AMD EPYC), summing to 57 s.", "r²SCAN relaxation (5 atoms, 400 k-points, 5 steps): 13 s on 4 vCPUs (AMD EPYC).", "r²SCAN single point with band energies (5 atoms, 512 k-points, bands at 210 k-points): 21 s on 4 vCPUs (AMD EPYC).", "Together these used 7.3 vCPU-minutes."]}}